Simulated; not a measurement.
{"series": "on bare α-quartz SiO₂(0001), closed by siloxane bridges: a precursor of Al dissociates at its bond to Me", "what_changes": "the rest of the precursor", "about": "These values are gathered from the members' own records, and the series may have further members that aren't given here. A pair of members is compared in the methods that have both. The methods disagree on it if two put it in opposite orders, each by more than any stated margin, and it's otherwise too close to tell if one is within that margin. Signs are counted likewise. A percentage is null where the mean size is within the margin. Agreement between methods doesn't show that they're right.", "quantities": [{"quantity": "the adsorption energy, in eV", "methods_and_checks": ["Plane-wave PAW DFT on slabs in VASP 6.6.1, with no zero-point terms. A learned potential proposed the structures, r²SCAN+rVV10 converged them, and any other method is a single point on those. This sort of step missed our check against measurements. Against 2 measured activation energies of water's and methanol's sticking on Si(001), with zero-point terms added, r²SCAN+rVV10 was off by 0.45 eV on average (123% of their mean size), and too low in each. On the same structures the error was 0.27 eV (74%) in HSE06-D3(BJ), 0.33 eV (92%) in rev-vdW-DF2, 0.15 eV (40%) in RPBE. An apparent activation energy of sticking is only a rough measure of the saddle's energy from the gas. No precursor was checked. These checks, and any counts of repeated searches, are from calculations in our DFT code, another code. On our DFT code's structures for 81 cases, VASP's barriers and energies differed from that code's by a mean 0.016 eV in r²SCAN+rVV10 (1.4% of their mean size), by 0.009 eV or less in HSE06-D3(BJ) and RPBE (under 1%), and by 0.031 eV in rev-vdW-DF2 (3%). In the 38 quickest of 64 cases that were repeated whole, r²SCAN+rVV10's values differed by a median 0.013 eV (1%). But three of those searches ended with another path or site, and had values up to fourfold, or 1.5 eV, apart. RPBE has no dispersion term, so can put a state that dispersion binds, as it does a large adsorbed molecule, far too high. The methods' agreement is therefore also counted without it. A value “on a cluster” is a hybrid's on the slab, corrected to the named method on a cluster that is cut from it, and so isn't independent of that hybrid's."], "members": [{"member": "AlMe₂(OiPr) monomer", "note": "Its own record lists a doubt.", "r²SCAN+rVV10": -1.09, "HSE06-D3(BJ)": -1.11, "rev-vdW-DF2": -0.96, "RPBE": 0.54, "ωB97M-V on a cluster": -1.16}, {"member": "AlMe₃ monomer", "note": "Its own record lists a doubt.", "r²SCAN+rVV10": -0.57, "HSE06-D3(BJ)": -0.62, "rev-vdW-DF2": -0.5, "RPBE": 0.34, "ωB97M-V on a cluster": -0.65}], "agreement": {"margin": 0.03, "all methods but RPBE and ωB97M-V on a cluster": {"on_each_member's_sign": {"agree": 2, "disagree": 0}, "on_each_pair's_order": {"agree": 1, "disagree": 0}}, "all methods": {"on_each_member's_sign": {"agree": 0, "disagree": 2}, "on_each_pair's_order": {"agree": 0, "disagree": 1}}, "HSE06-D3(BJ) against r²SCAN+rVV10": {"on_each_member's_sign": {"agree": 2, "disagree": 0}, "on_each_pair's_order": {"agree": 1, "disagree": 0}, "mean_difference": -0.035, "mean_absolute_difference_as_percent_of_the_mean_size": 4.2, "mean_absolute_difference_in_changes_between_members_as_percent_of_their_mean_size": 5.8}, "rev-vdW-DF2 against r²SCAN+rVV10": {"on_each_member's_sign": {"agree": 2, "disagree": 0}, "on_each_pair's_order": {"agree": 1, "disagree": 0}, "mean_difference": 0.1, "mean_absolute_difference_as_percent_of_the_mean_size": 12.0, "mean_absolute_difference_in_changes_between_members_as_percent_of_their_mean_size": 11.5}, "RPBE against r²SCAN+rVV10": {"on_each_member's_sign": {"agree": 0, "disagree": 2}, "on_each_pair's_order": {"agree": 0, "disagree": 1}, "mean_difference": 1.27, "mean_absolute_difference_as_percent_of_the_mean_size": 153.0, "mean_absolute_difference_in_changes_between_members_as_percent_of_their_mean_size": 138.5}, "ωB97M-V on a cluster against r²SCAN+rVV10": {"on_each_member's_sign": {"agree": 2, "disagree": 0}, "on_each_pair's_order": {"agree": 1, "disagree": 0}, "mean_difference": -0.075, "mean_absolute_difference_as_percent_of_the_mean_size": 9.0, "mean_absolute_difference_in_changes_between_members_as_percent_of_their_mean_size": 1.9}}}]}